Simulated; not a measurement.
{"material": "GdB₂ on 4H-SiC(000-1)", "family": "contacts to silicon carbide", "design": {"semiconductor": "4H-SiC", "face": "(000-1)", "contact": "GdB2"}, "name": "GdB₂ on 4H-SiC(000-1)", "semiconductor": "4H-SiC", "semiconductor_face": "(000-1)", "contact": "GdB2", "contact_structure": "relaxed from COD 1510702", "contact_space_group": "P6/mmm", "spin": "none, so any magnetic order is left out", "terminating_element": null, "segregated_element": null, "method": "Periodic cells of alternating semiconductor and contact, each with two interfaces and its own orientation of the contact, which takes the strain. The learned potential PET-MAD chose each cell's endings and arrangement. Our DFT code then relaxed all but the semiconductor's middle in r²SCAN (PAW, 480 eV). A barrier joins r²SCAN's Fermi level to the bulk's HSE06 band edges through the electrostatic potential in that middle, with spin–orbit coupling in the valence edge. It is the named face's, and the interface energy is the mean of that face's and the opposite one's. The interface energy is against the bulk semiconductor and the strained contact, whose strain energy is the learned potential's, at the chemical potentials given, which are in the middle of any range that is left free, and against the pure element for any added atoms. That with no reservoir has each cell at the potentials that favour it least, of those that the two crystals allow. A relaxation has settled once its forces are under 0.12 eV/Å and the next step promises under 0.03 eV, or once they are under 0.35 eV/Å and two steps have gained under 0.03 eV.", "check_against_measurements": {"summary": "This method failed its comparison with measurements on such contacts. Against 8 published barriers of cleanly laid or reacted contacts on bare 6H-SiC, it was 0.39 eV off (root mean square), and 0.18 eV too high on average. Seven more, on oxygen-covered 3C-SiC, were 0.71 eV too low. Over all 15, the difference between two contacts was 0.51 eV off, which is worse than the 0.41 eV of predicting none, and had the right sign in only 12 of 23 pairs that differ by 0.2 eV or more. Most compounds, and interface energies, are unchecked. The calculated gaps are 0.11 to 0.14 eV under the measured ones in Hara's thesis (Kyoto University). So these values are this method's, and aren't known to be a real contact's.", "properties": {}}, "known_limit": "Where our DFT code holds a lanthanide's 4f shell in the core, it uses pslibrary's PAW files with an added f projector. That projector was set by agreement with VASP, so a repeat in VASP isn't wholly independent.", "notes": ["on this polar face the barrier is rough, as the potential's slope in the semiconductor's middle is followed in a straight line to the face", "the 4f electrons of Gd are held in the core, as for a trivalent atom", "every interface is clean and at 0 K; the search lets the outer 3 to 4 Å of each crystal mix, which for a reactive metal can take up most or all of the contact, as that may be only 11 Å thick", "the search is short and can miss the lowest arrangement, and the barriers have no image lowering or band bending", "the k-mesh is shifted to leave out the zone's centre, so states at a band's very edge aren't sampled; a negative barrier means that the Fermi level lies in the band, and its size is rough", "VASP supplied the band edges' small steps from the k-mesh to the true extrema, and the spin–orbit shift", "the learned potential was given Y in place of Gd", "the search could add or remove outer atoms, so the element that meets the contact needn't be the one that usually ends this face"], "electron_barrier_eV": 2.16, "hole_barrier_eV": 0.97, "hse06_band_gap_eV": 3.14, "interface_energy_J_per_m2": 1.48, "interface_energy_with_no_reservoir_J_per_m2": 2.1, "values_are": "means over the cells", "cells_without_a_result": 0, "barrier_standard_error_eV": 0.19, "barrier_standard_error_is": "from the 0.27 eV by which such a contact's cells usually scatter", "chemical_potentials_against_the_elements_eV": {"Si": -0.36, "C": -0.36, "Gd": -0.86, "B": -0.43}, "cells": [{"contact_face": "(0001)", "contact_strains_percent": [5.3, 5.3], "area_angstrom2": 73.7, "formula": "C81B42Gd28Si81", "electron_barrier_eV": 2.33, "hole_barrier_eV": 0.8, "interface_energy_J_per_m2": 1.33, "rough_electron_barrier_at_the_opposite_face_eV": 1.81, "k_mesh": [4, 4, 1], "largest_force_eV_per_angstrom": 0.091, "relaxation_settled": true, "thickest_mixed_layer_angstrom": 0.0, "contact_atoms": 70, "contact_atoms_over_3.6_angstrom_from_the_semiconductors": 56, "structure_from_the_learned_potential": {"lattice_angstrom": [[9.227, 0.0, 0.0], [4.614, 7.991, 0.0], [4.966, 3.431, 36.798]], "species": ["B", "B", "B", "B", "B", "B", "B", "B", "B", "B", "B", "B", "B", "B", "Gd", "Gd", "Gd", "Gd", "Gd", "Gd", "Gd", "Si", "Si", "Si", "Si", "Si", "Si", "Si", "Si", "Si", "C", "C", "C", "C", "C", "C", "C", "C", "C", "Si", "Si", "Si", "Si", "Si", "Si", "Si", "Si", "Si", "C", "C", "C", "C", "C", "C", "C", "C", "C", "Si", "Si", "Si", "Si", "Si", "Si", "Si", "Si", "Si", "C", "C", "C", "C", "C", "C", "C", "C", "C", "Si", "Si", "Si", "Si", "Si", "Si", "Si", "Si", "Si", "C", "C", "C", "C", "C", "C", "C", "C", "C", "Si", "Si", "Si", "Si", "Si", "Si", "Si", "Si", "Si", "C", "C", "C", "C", "C", "C", "C", "C", "C", "Si", "Si", "Si", "Si", "Si", "Si", "Si", "Si", "Si", "C", "C", "C", "C", "C", "C", "C", "C", "C", "Si", "Si", "Si", "Si", "Si", "Si", "Si", "Si", "Si", "C", "C", "C", "C", "C", "C", "C", "C", "C", "Si", "Si", "Si", "Si", "Si", "Si", "Si", "Si", "Si", "C", "C", "C", "C", "C", "C", "C", "C", "C", "Si", "Si", "Si", "Si", "Si", "Si", "Si", "Si", "Si", "C", "C", "C", "C", "C", "C", "C", "C", "C", "Gd", "Gd", "Gd", "Gd", "Gd", "Gd", "Gd", "B", "B", "B", "B", "B", "B", "B", "B", "B", "B", "B", "B", "B", "B", "Gd", "Gd", "Gd", "Gd", "Gd", "Gd", "Gd", "B", "B", "B", "B", "B", "B", "B", "B", "B", "B", "B", "B", "B", "B", "Gd", "Gd", "Gd", "Gd", "Gd", "Gd", "Gd"], "cartesian_positions_angstrom": [[8.981, 5.929, -14.88], [8.303, 2.58, -14.881], [5.742, 4.843, -14.88], [8.327, 7.873, -14.879], [4.389, 3.306, -14.878], [7.678, 4.453, -14.876], [10.31, 2.173, -14.876], [5.049, 1.399, -14.876], [2.409, 3.705, -14.874], [1.725, 0.263, -14.874], [10.994, 5.547, -14.873], [6.967, 1.036, -14.873], [5.068, 6.776, -14.872], [12.29, 7.113, -14.867], [10.262, 7.378, -13.104], [3.846, 5.234, -13.1], [8.901, 0.744, -13.091], [3.061, 1.787, -13.087], [7.071, 6.392, -12.991], [9.659, 4.002, -12.99], [6.298, 2.964, -12.99], [7.782, 2.641, -10.435], [6.083, 5.266, -10.435], [4.576, 2.679, -10.437], [3.106, 0.031, -10.436], [1.547, 2.634, -10.434], [9.206, 5.425, -10.43], [4.675, 7.899, -10.339], [6.207, 0.096, -10.338], [12.196, 5.332, -10.337], [6.179, 3.496, -9.833], [9.264, 3.61, -9.832], [7.625, 6.226, -9.832], [3.05, 3.546, -9.746], [1.563, 0.877, -9.747], [4.62, 0.92, -9.748], [7.781, 0.892, -9.741], [4.573, 6.14, -9.732], [10.721, 6.295, -9.731], [6.161, 3.532, -7.908], [9.244, 3.574, -7.907], [7.665, 6.225, -7.908], [3.07, 3.547, -7.864], [1.55, 0.89, -7.865], [4.612, 0.899, -7.865], [7.722, 0.891, -7.857], [4.601, 6.19, -7.852], [10.751, 6.244, -7.852], [7.69, 4.444, -7.292], [6.166, 1.771, -7.259], [6.138, 7.1, -7.256], [9.245, 1.799, -7.257], [10.766, 4.457, -7.256], [4.624, 4.415, -7.255], [9.201, 7.11, -7.255], [12.304, 7.106, -7.241], [3.078, 1.779, -7.234], [6.156, 1.777, -5.358], [7.689, 4.441, -5.372], [9.216, 7.107, -5.356], [9.234, 1.786, -5.356], [10.764, 4.446, -5.356], [12.303, 7.106, -5.347], [3.076, 1.778, -5.347], [4.618, 4.433, -5.355], [6.149, 7.102, -5.356], [7.695, 0.892, -4.724], [9.227, 3.559, -4.726], [10.76, 6.221, -4.724], [1.537, 0.887, -4.722], [3.075, 3.555, -4.722], [4.612, 6.212, -4.724], [4.616, 0.89, -4.722], [6.156, 3.551, -4.726], [7.685, 6.212, -4.726], [7.69, 0.888, -2.832], [9.227, 3.552, -2.832], [10.765, 6.215, -2.832], [1.538, 0.888, -2.832], [3.076, 3.552, -2.832], [4.614, 6.215, -2.832], [4.614, 0.888, -2.832], [6.152, 3.552, -2.832], [7.69, 6.215, -2.832], [0.0, 0.0, -2.209], [1.538, 2.664, -2.209], [3.076, 5.327, -2.209], [3.076, 0.0, -2.209], [4.614, 2.664, -2.209], [6.152, 5.327, -2.209], [6.152, 0.0, -2.209], [7.69, 2.664, -2.209], [9.227, 5.327, -2.209], [0.0, 0.0, -0.315], [1.538, 2.664, -0.315], [3.076, 5.327, -0.315], [3.076, 0.0, -0.315], [4.614, 2.664, -0.315], [6.152, 5.327, -0.315], [6.152, 0.0, -0.315], [7.69, 2.664, -0.315], [9.227, 5.327, -0.315], [7.69, 0.888, 0.315], [9.227, 3.552, 0.315], [10.765, 6.215, 0.315], [1.538, 0.888, 0.315], [3.076, 3.552, 0.315], [4.614, 6.215, 0.315], [4.614, 0.888, 0.315], [6.152, 3.552, 0.315], [7.69, 6.215, 0.315], [7.69, 0.888, 2.203], [9.227, 3.552, 2.203], [10.765, 6.215, 2.203], [1.538, 0.888, 2.203], [3.076, 3.552, 2.203], [4.614, 6.215, 2.203], [4.614, 0.888, 2.203], [6.152, 3.552, 2.203], [7.69, 6.215, 2.203], [6.152, 1.776, 2.826], [7.69, 4.44, 2.826], [9.227, 7.103, 2.826], [9.227, 1.776, 2.826], [10.765, 4.44, 2.826], [12.303, 7.103, 2.826], [3.076, 1.776, 2.826], [4.614, 4.44, 2.826], [6.152, 7.103, 2.826], [6.152, 1.777, 4.727], [7.688, 4.442, 4.725], [9.227, 7.103, 4.729], [9.227, 1.775, 4.72], [10.765, 4.439, 4.723], [12.303, 7.101, 4.727], [3.077, 1.775, 4.723], [4.616, 4.439, 4.726], [6.15, 7.101, 4.724], [7.694, 0.888, 5.352], [9.226, 3.549, 5.348], [10.765, 6.21, 5.354], [1.536, 0.887, 5.348], [3.077, 3.55, 5.353], [4.614, 6.212, 5.361], [4.613, 0.891, 5.354], [6.154, 3.554, 5.362], [7.684, 6.215, 5.359], [1.539, 0.882, 7.236], [9.221, 3.552, 7.236], [3.082, 3.552, 7.245], [7.689, 0.88, 7.245], [10.764, 6.209, 7.251], [4.616, 6.204, 7.258], [4.619, 0.892, 7.251], [7.677, 6.214, 7.256], [6.151, 3.556, 7.259], [10.77, 7.986, 7.839], [3.072, 0.006, 7.849], [9.211, 5.319, 7.851], [10.762, 2.662, 7.85], [7.691, 2.66, 7.863], [4.623, 7.982, 7.865], [3.079, 5.317, 7.869], [4.617, 2.676, 7.875], [6.146, 5.322, 7.906], [1.54, 2.654, 9.738], [10.764, 7.98, 9.75], [3.074, 0.015, 9.753], [9.228, 5.334, 9.757], [7.712, 2.668, 9.766], [9.21, -0.001, 9.767], [12.282, 5.3, 9.784], [4.631, 2.643, 9.791], [6.149, 5.341, 9.837], [10.737, 6.205, 10.31], [4.644, 0.884, 10.316], [7.691, 0.853, 10.37], [7.683, 6.268, 10.403], [9.221, 3.558, 10.447], [1.547, 0.902, 10.448], [3.074, 3.525, 10.456], [4.57, 6.196, 10.481], [6.194, 3.542, 10.484], [4.685, 4.139, 12.394], [8.05, 5.093, 12.463], [5.456, 7.49, 12.463], [10.668, 2.936, 12.5], [7.282, 1.85, 12.512], [11.424, 6.431, 12.538], [3.985, 0.609, 12.556], [6.03, 0.283, 14.293], [9.35, 6.71, 14.296], [5.345, 2.195, 14.296], [10.026, 4.854, 14.297], [6.061, 5.584, 14.299], [2.76, 4.467, 14.307], [3.416, 2.573, 14.311], [9.334, 1.411, 14.312], [12.681, 7.921, 14.314], [7.367, 7.062, 14.318], [8.69, 3.291, 14.325], [4.107, 5.985, 14.325], [6.672, 3.708, 14.328], [2.068, 1.045, 14.33], [5.395, 7.501, 16.23], [4.064, 0.648, 16.225], [7.358, 1.799, 16.227], [4.726, 4.082, 16.23], [10.663, 2.939, 16.228], [8.03, 5.209, 16.228], [11.329, 6.367, 16.225], [12.643, 7.887, 18.119], [2.099, 1.033, 18.124], [5.388, 2.179, 18.121], [2.75, 4.461, 18.123], [8.687, 3.315, 18.123], [6.053, 5.598, 18.121], [9.347, 6.741, 18.118], [4.07, 5.984, 18.123], [7.372, 7.12, 18.122], [6.049, 0.275, 18.117], [3.412, 2.554, 18.124], [9.344, 1.413, 18.12], [6.705, 3.698, 18.124], [10.008, 4.84, 18.121], [5.391, 7.497, 20.013], [4.081, 0.654, 20.012], [7.37, 1.798, 20.013], [4.724, 4.085, 20.015], [10.66, 2.927, 20.013], [8.027, 5.219, 20.01], [11.318, 6.365, 20.012]]}, "structure_relaxed_in_r2scan": {"lattice_angstrom": [[9.227, 0.0, 0.0], [4.614, 7.991, 0.0], [4.961, 3.433, 36.967]], "species": ["B", "B", "B", "B", "B", "B", "B", "B", "B", "B", "B", "B", "B", "B", "Gd", "Gd", "Gd", "Gd", "Gd", "Gd", "Gd", "Si", "Si", "Si", "Si", "Si", "Si", "Si", "Si", "Si", "C", "C", "C", "C", "C", "C", "C", "C", "C", "Si", "Si", "Si", "Si", "Si", "Si", "Si", "Si", "Si", "C", "C", "C", "C", "C", "C", "C", "C", "C", "Si", "Si", "Si", "Si", "Si", "Si", "Si", "Si", "Si", "C", "C", "C", "C", "C", "C", "C", "C", "C", "Si", "Si", "Si", "Si", "Si", "Si", "Si", "Si", "Si", "C", "C", "C", "C", "C", "C", "C", "C", "C", "Si", "Si", "Si", "Si", "Si", "Si", "Si", "Si", "Si", "C", "C", "C", "C", "C", "C", "C", "C", "C", "Si", "Si", "Si", "Si", "Si", "Si", "Si", "Si", "Si", "C", "C", "C", "C", "C", "C", "C", "C", "C", "Si", "Si", "Si", "Si", "Si", "Si", "Si", "Si", "Si", "C", "C", "C", "C", "C", "C", "C", "C", "C", "Si", "Si", "Si", "Si", "Si", "Si", "Si", "Si", "Si", "C", "C", "C", "C", "C", "C", "C", "C", "C", "Si", "Si", "Si", "Si", "Si", "Si", "Si", "Si", "Si", "C", "C", "C", "C", "C", "C", "C", "C", "C", "Gd", "Gd", "Gd", "Gd", "Gd", "Gd", "Gd", "B", "B", "B", "B", "B", "B", "B", "B", "B", "B", "B", "B", "B", "B", "Gd", "Gd", "Gd", "Gd", "Gd", "Gd", "Gd", "B", "B", "B", "B", "B", "B", "B", "B", "B", "B", "B", "B", "B", "B", "Gd", "Gd", "Gd", "Gd", "Gd", "Gd", "Gd"], "cartesian_positions_angstrom": [[9.017, 5.868, -14.909], [8.28, 2.578, -14.92], [5.778, 4.866, -14.914], [8.337, 7.903, -14.906], [4.367, 3.292, -14.907], [7.691, 4.435, -14.876], [10.333, 2.134, -14.904], [5.057, 1.389, -14.893], [2.426, 3.704, -14.885], [1.737, 0.259, -14.904], [10.984, 5.497, -14.912], [6.938, 1.049, -14.908], [5.123, 6.768, -14.9], [12.291, 7.103, -14.874], [10.29, 7.338, -13.084], [3.881, 5.254, -13.072], [8.879, 0.731, -13.084], [3.063, 1.778, -13.023], [7.136, 6.377, -12.943], [9.644, 3.958, -12.944], [6.292, 2.985, -12.944], [7.803, 2.645, -10.432], [6.075, 5.244, -10.434], [4.577, 2.681, -10.423], [3.094, 0.032, -10.425], [1.545, 2.632, -10.428], [9.192, 5.444, -10.439], [4.676, 7.877, -10.359], [6.221, 0.124, -10.362], [12.166, 5.336, -10.356], [6.187, 3.483, -9.821], [9.27, 3.624, -9.822], [7.609, 6.225, -9.824], [3.048, 3.55, -9.731], [1.552, 0.874, -9.727], [4.616, 0.919, -9.734], [7.794, 0.897, -9.728], [4.564, 6.125, -9.73], [10.709, 6.312, -9.731], [6.164, 3.522, -7.899], [9.248, 3.584, -7.902], [7.652, 6.224, -7.902], [3.069, 3.548, -7.856], [1.544, 0.892, -7.855], [4.606, 0.899, -7.858], [7.73, 0.894, -7.854], [4.594, 6.181, -7.855], [10.742, 6.256, -7.856], [7.689, 4.444, -7.285], [6.168, 1.763, -7.251], [6.128, 7.099, -7.251], [9.247, 1.808, -7.246], [10.768, 4.467, -7.252], [4.626, 4.41, -7.248], [9.191, 7.111, -7.249], [12.303, 7.107, -7.239], [3.074, 1.78, -7.225], [6.158, 1.774, -5.353], [7.689, 4.441, -5.368], [9.213, 7.106, -5.352], [9.235, 1.789, -5.351], [10.765, 4.449, -5.354], [12.303, 7.105, -5.348], [3.075, 1.778, -5.342], [4.619, 4.428, -5.352], [6.145, 7.101, -5.353], [7.696, 0.891, -4.723], [9.228, 3.56, -4.724], [10.76, 6.223, -4.724], [1.537, 0.887, -4.72], [3.073, 3.555, -4.72], [4.611, 6.209, -4.723], [4.616, 0.89, -4.72], [6.157, 3.549, -4.725], [7.682, 6.214, -4.725], [7.69, 0.888, -2.832], [9.227, 3.552, -2.832], [10.765, 6.215, -2.832], [1.538, 0.888, -2.832], [3.076, 3.552, -2.832], [4.614, 6.215, -2.832], [4.614, 0.888, -2.832], [6.152, 3.552, -2.832], [7.69, 6.215, -2.832], [0.0, 0.0, -2.209], [1.538, 2.664, -2.209], [3.076, 5.327, -2.209], [3.076, 0.0, -2.209], [4.614, 2.664, -2.209], [6.152, 5.327, -2.209], [6.152, 0.0, -2.209], [7.69, 2.664, -2.209], [9.227, 5.327, -2.209], [0.0, 0.0, -0.315], [1.538, 2.664, -0.315], [3.076, 5.327, -0.315], [3.076, 0.0, -0.315], [4.614, 2.664, -0.315], [6.152, 5.327, -0.315], [6.152, 0.0, -0.315], [7.69, 2.664, -0.315], [9.227, 5.327, -0.315], [7.69, 0.888, 0.315], [9.227, 3.552, 0.315], [10.765, 6.215, 0.315], [1.538, 0.888, 0.315], [3.076, 3.552, 0.315], [4.614, 6.215, 0.315], [4.614, 0.888, 0.315], [6.152, 3.552, 0.315], [7.69, 6.215, 0.315], [7.69, 0.888, 2.203], [9.227, 3.552, 2.203], [10.765, 6.215, 2.203], [1.538, 0.888, 2.203], [3.076, 3.552, 2.203], [4.614, 6.215, 2.203], [4.614, 0.888, 2.203], [6.152, 3.552, 2.203], [7.69, 6.215, 2.203], [6.152, 1.776, 2.826], [7.69, 4.44, 2.826], [9.227, 7.103, 2.826], [9.227, 1.776, 2.826], [10.765, 4.44, 2.826], [12.303, 7.103, 2.826], [3.076, 1.776, 2.826], [4.614, 4.44, 2.826], [6.152, 7.103, 2.826], [6.153, 1.777, 4.724], [7.687, 4.443, 4.722], [9.225, 7.106, 4.726], [9.226, 1.777, 4.718], [10.764, 4.44, 4.72], [12.301, 7.101, 4.724], [3.076, 1.777, 4.72], [4.614, 4.44, 4.723], [6.149, 7.105, 4.721], [7.694, 0.887, 5.348], [9.224, 3.552, 5.344], [10.761, 6.211, 5.349], [1.534, 0.892, 5.344], [3.075, 3.552, 5.348], [4.613, 6.214, 5.355], [4.612, 0.895, 5.348], [6.152, 3.555, 5.356], [7.682, 6.218, 5.353], [1.538, 0.888, 7.23], [9.214, 3.557, 7.23], [3.081, 3.56, 7.237], [7.687, 0.879, 7.24], [10.757, 6.217, 7.243], [4.614, 6.208, 7.25], [4.619, 0.897, 7.243], [7.676, 6.222, 7.247], [6.15, 3.56, 7.252], [10.766, 7.991, 7.827], [3.071, 0.014, 7.842], [9.203, 5.324, 7.846], [10.758, 2.673, 7.841], [7.686, 2.658, 7.856], [4.627, 7.982, 7.861], [3.074, 5.325, 7.857], [4.617, 2.685, 7.867], [6.144, 5.328, 7.894], [1.531, 2.664, 9.719], [10.757, 7.984, 9.735], [3.073, 0.038, 9.74], [9.222, 5.349, 9.747], [7.714, 2.664, 9.751], [9.202, 0.007, 9.759], [12.269, 5.312, 9.764], [4.625, 2.644, 9.779], [6.151, 5.345, 9.82], [10.728, 6.212, 10.298], [4.643, 0.898, 10.312], [7.688, 0.846, 10.357], [7.667, 6.293, 10.403], [9.211, 3.563, 10.443], [1.545, 0.924, 10.444], [3.064, 3.538, 10.446], [4.564, 6.189, 10.48], [6.207, 3.549, 10.48], [4.676, 4.153, 12.335], [8.063, 5.043, 12.428], [5.516, 7.479, 12.423], [10.673, 2.923, 12.474], [7.258, 1.82, 12.51], [11.444, 6.438, 12.535], [4.013, 0.587, 12.576], [6.026, 0.264, 14.297], [9.334, 6.65, 14.343], [5.316, 2.237, 14.319], [10.048, 4.87, 14.3], [6.082, 5.543, 14.32], [2.766, 4.461, 14.339], [3.425, 2.6, 14.338], [9.344, 1.398, 14.338], [12.758, 7.897, 14.333], [7.413, 6.97, 14.334], [8.683, 3.234, 14.355], [4.143, 5.986, 14.365], [6.639, 3.703, 14.369], [2.055, 1.09, 14.357], [5.417, 7.486, 16.283], [4.064, 0.637, 16.284], [7.363, 1.788, 16.288], [4.725, 4.078, 16.294], [10.666, 2.931, 16.292], [8.039, 5.181, 16.296], [11.348, 6.369, 16.289], [12.657, 7.882, 18.188], [2.094, 1.018, 18.198], [5.383, 2.17, 18.201], [2.74, 4.451, 18.204], [8.692, 3.298, 18.196], [6.055, 5.585, 18.209], [9.346, 6.732, 18.196], [4.084, 5.982, 18.199], [7.385, 7.105, 18.196], [6.054, 0.274, 18.193], [3.421, 2.545, 18.2], [9.357, 1.393, 18.199], [6.707, 3.691, 18.205], [10.028, 4.827, 18.203], [5.397, 7.477, 20.127], [4.097, 0.65, 20.131], [7.386, 1.789, 20.131], [4.725, 4.082, 20.129], [10.661, 2.911, 20.13], [8.034, 5.203, 20.12], [11.316, 6.365, 20.124]]}}, {"contact_face": "(10-10)", "contact_strains_percent": [3.7, -3.3], "area_angstrom2": 65.5, "formula": "C68B44Gd26Si64", "electron_barrier_eV": 1.99, "hole_barrier_eV": 1.15, "interface_energy_J_per_m2": 1.63, "rough_electron_barrier_at_the_opposite_face_eV": 1.44, "depth_of_the_deepest_atom_whose_bonding_differs_from_the_bulks_angstrom": 5.1, "k_mesh": [6, 2, 1], "largest_force_eV_per_angstrom": 0.105, "relaxation_settled": true, "thickest_mixed_layer_angstrom": 0.0, "contact_atoms": 70, "contact_atoms_over_3.6_angstrom_from_the_semiconductors": 46, "structure_from_the_learned_potential": {"lattice_angstrom": [[4.614, 2.664, 0.0], [-6.152, 10.655, 0.0], [-1.493, -1.259, 35.123]], "species": ["B", "B", "B", "B", "B", "B", "B", "B", "B", "B", "B", "B", "Gd", "Gd", "Gd", "B", "Gd", "C", "Gd", "B", "C", "C", "C", "Si", "Si", "Si", "Si", "Si", "C", "C", "C", "C", "C", "Si", "C", "C", "C", "Si", "Si", "Si", "Si", "Si", "Si", "Si", "Si", "Si", "Si", "C", "C", "C", "C", "C", "C", "C", "C", "Si", "Si", "Si", "Si", "Si", "Si", "Si", "Si", "C", "C", "C", "C", "C", "C", "C", "C", "Si", "Si", "Si", "Si", "Si", "Si", "Si", "Si", "C", "C", "C", "C", "C", "C", "C", "C", "Si", "Si", "Si", "Si", "Si", "Si", "Si", "Si", "C", "C", "C", "C", "C", "C", "C", "C", "Si", "Si", "Si", "Si", "Si", "Si", "Si", "Si", "C", "C", "C", "C", "C", "C", "C", "C", "Si", "Si", "Si", "Si", "Si", "Si", "Si", "Si", "C", "C", "C", "C", "C", "C", "C", "C", "Si", "Si", "Si", "Si", "Si", "Si", "Si", "Si", "C", "C", "C", "C", "C", "C", "C", "C", "Gd", "Gd", "Gd", "Gd", "Gd", "Gd", "B", "B", "B", "B", "B", "B", "B", "B", "B", "B", "Gd", "Gd", "Gd", "Gd", "Gd", "B", "B", "B", "B", "B", "B", "B", "B", "B", "B", "Gd", "Gd", "Gd", "Gd", "Gd", "B", "B", "B", "B", "B", "B", "B", "B", "B", "B", "Gd", "Gd", "Gd", "Gd", "Gd"], "cartesian_positions_angstrom": [[1.254, 5.479, -13.052], [-0.282, 1.755, -12.893], [-0.255, 10.262, -12.904], [-1.807, 6.543, -12.923], [-3.332, 11.249, -12.718], [2.745, 5.017, -12.294], [-3.359, 7.132, -12.146], [-0.156, 5.938, -12.131], [-1.744, 10.696, -11.874], [1.29, 1.048, -11.731], [2.512, 4.247, -10.971], [-1.297, 5.503, -11.094], [-1.189, 8.038, -10.745], [-4.018, 9.431, -10.669], [-2.669, 12.712, -10.478], [-3.494, 6.739, -10.518], [0.124, 3.023, -10.624], [1.266, 0.948, -10.085], [1.526, 6.4, -10.177], [-1.394, 10.583, -10.101], [-2.245, 5.955, -9.981], [2.627, 4.16, -9.595], [-0.09, 9.882, -9.692], [1.373, 0.954, -8.181], [-1.619, 11.49, -8.021], [-1.73, 6.207, -8.189], [2.858, 3.76, -7.849], [-0.077, 9.06, -8.056], [-0.13, 7.189, -8.486], [2.953, 1.853, -7.472], [-4.679, 9.809, -7.457], [-0.11, 1.834, -7.304], [-1.742, 4.537, -7.232], [-3.06, 8.888, -7.919], [-3.108, 7.11, -7.283], [-1.584, 9.788, -7.209], [1.315, 4.584, -7.124], [-0.186, 3.662, -7.836], [1.067, 6.484, -7.252], [-3.108, 12.432, -5.458], [-0.019, 1.782, -5.395], [-1.549, 9.771, -5.353], [-4.637, 9.781, -5.45], [0.075, 7.08, -5.258], [-3.067, 7.114, -5.392], [1.508, 4.437, -5.272], [-1.54, 4.474, -5.328], [-1.556, 11.563, -4.779], [1.526, 0.891, -4.783], [0.012, 8.885, -4.733], [-3.1, 8.89, -4.753], [1.598, 6.198, -4.628], [-1.526, 6.239, -4.722], [3.067, 3.535, -4.756], [-0.024, 3.546, -4.71], [-1.538, 11.543, -2.832], [1.538, 0.888, -2.832], [0.0, 8.879, -2.832], [-3.076, 8.879, -2.832], [1.538, 6.215, -2.832], [-1.538, 6.215, -2.832], [3.076, 3.552, -2.832], [0.0, 3.552, -2.832], [0.0, 10.655, -2.209], [-3.076, 10.655, -2.209], [-3.076, 5.327, -2.209], [-1.538, 7.991, -2.209], [-1.538, 2.664, -2.209], [0.0, 5.327, -2.209], [0.0, 0.0, -2.209], [1.538, 2.664, -2.209], [0.0, 10.655, -0.315], [-3.076, 10.655, -0.315], [-3.076, 5.327, -0.315], [-1.538, 7.991, -0.315], [-1.538, 2.664, -0.315], [0.0, 5.327, -0.315], [0.0, 0.0, -0.315], [1.538, 2.664, -0.315], [-1.538, 11.543, 0.315], [1.538, 0.888, 0.315], [0.0, 8.879, 0.315], [-3.076, 8.879, 0.315], [1.538, 6.215, 0.315], [-1.538, 6.215, 0.315], [3.076, 3.552, 0.315], [0.0, 3.552, 0.315], [-1.538, 11.543, 2.203], [1.538, 0.888, 2.203], [0.0, 8.879, 2.203], [-3.076, 8.879, 2.203], [1.538, 6.215, 2.203], [-1.538, 6.215, 2.203], [3.076, 3.552, 2.203], [0.0, 3.552, 2.203], [-3.076, 12.431, 2.826], [0.0, 1.776, 2.826], [-1.538, 9.767, 2.826], [-4.614, 9.767, 2.826], [0.0, 7.103, 2.826], [-3.076, 7.103, 2.826], [1.538, 4.44, 2.826], [-1.538, 4.44, 2.826], [-3.075, 12.427, 4.722], [0.001, 1.775, 4.72], [-1.536, 9.764, 4.728], [-4.612, 9.763, 4.726], [-0.002, 7.104, 4.724], [-3.077, 7.102, 4.727], [1.537, 4.441, 4.719], [-1.54, 4.441, 4.721], [-1.537, 11.539, 5.361], [1.539, 0.883, 5.356], [0.0, 8.879, 5.365], [-3.074, 8.877, 5.364], [1.535, 6.217, 5.349], [-1.541, 6.217, 5.356], [3.077, 3.548, 5.345], [-0.001, 3.551, 5.343], [3.071, 3.547, 7.228], [-0.009, 3.55, 7.229], [-4.614, 11.538, 7.246], [-1.534, 11.539, 7.252], [1.53, 6.215, 7.24], [-1.54, 6.212, 7.25], [-3.067, 8.874, 7.257], [0.008, 8.874, 7.262], [3.068, 5.318, 7.829], [-0.006, 5.322, 7.846], [1.534, 2.66, 7.843], [-1.542, 13.313, 7.863], [-3.07, 5.324, 7.878], [-3.073, 10.649, 7.876], [-4.609, 7.994, 7.88], [-1.531, 7.991, 7.883], [3.026, 5.322, 9.726], [1.481, 2.698, 9.736], [-0.022, 5.288, 9.756], [4.578, 2.704, 9.756], [-3.071, 10.672, 9.77], [-4.571, 7.974, 9.777], [-1.488, 7.947, 9.791], [1.561, 7.94, 9.802], [-0.047, 3.535, 10.373], [1.522, 6.171, 10.39], [3.049, 3.565, 10.4], [1.522, 0.911, 10.401], [0.043, 8.875, 10.435], [-1.515, 6.199, 10.44], [-1.543, 11.55, 10.441], [-3.047, 8.867, 10.455], [-4.804, 9.908, 12.2], [-1.522, 9.673, 12.228], [2.628, 2.153, 12.312], [-2.914, 6.725, 12.431], [-0.803, 2.588, 12.5], [0.374, 6.044, 12.555], [-1.787, 4.715, 13.895], [1.331, 3.716, 13.897], [-0.255, 8.352, 13.954], [-1.716, 13.36, 13.971], [-3.267, 9.46, 14.034], [-0.219, 4.212, 14.666], [1.274, 7.844, 14.689], [2.902, 3.21, 14.746], [-1.776, 8.919, 14.792], [-4.798, 10.074, 14.812], [-2.49, 11.416, 15.537], [0.626, 1.857, 15.601], [-4.131, 7.592, 15.583], [2.098, 5.537, 15.617], [-1.047, 6.536, 15.621], [-1.773, 8.962, 16.64], [1.299, 7.9, 16.633], [2.885, 3.152, 16.635], [-4.818, 10.065, 16.624], [-0.216, 4.193, 16.633], [-3.302, 9.518, 17.556], [-0.228, 8.439, 17.551], [1.33, 3.659, 17.55], [-1.746, 13.259, 17.559], [-1.766, 4.716, 17.534], [-0.999, 10.853, 18.489], [-2.535, 7.12, 18.488], [-0.972, 2.321, 18.507], [-4.055, 11.915, 18.513], [0.546, 6.054, 18.485], [-3.3, 9.523, 19.46], [-0.22, 8.46, 19.437], [1.324, 3.657, 19.448], [-1.751, 13.235, 19.487], [-1.761, 4.723, 19.406], [-4.845, 10.045, 20.441], [-1.773, 9.001, 20.37], [-0.23, 4.202, 20.307], [2.876, 3.102, 20.398], [1.34, 7.915, 20.35], [-2.541, 11.36, 21.429], [-4.04, 7.667, 21.341], [2.077, 5.552, 21.362], [0.524, 1.73, 21.459], [-0.951, 6.625, 21.386]]}, "structure_relaxed_in_r2scan": {"lattice_angstrom": [[4.614, 2.664, 0.0], [-6.152, 10.655, 0.0], [-1.475, -1.2, 35.242]], "species": ["B", "B", "B", "B", "B", "B", "B", "B", "B", "B", "B", "B", "Gd", "Gd", "Gd", "B", "Gd", "C", "Gd", "B", "C", "C", "C", "Si", "Si", "Si", "Si", "Si", "C", "C", "C", "C", "C", "Si", "C", "C", "C", "Si", "Si", "Si", "Si", "Si", "Si", "Si", "Si", "Si", "Si", "C", "C", "C", "C", "C", "C", "C", "C", "Si", "Si", "Si", "Si", "Si", "Si", "Si", "Si", "C", "C", "C", "C", "C", "C", "C", "C", "Si", "Si", "Si", "Si", "Si", "Si", "Si", "Si", "C", "C", "C", "C", "C", "C", "C", "C", "Si", "Si", "Si", "Si", "Si", "Si", "Si", "Si", "C", "C", "C", "C", "C", "C", "C", "C", "Si", "Si", "Si", "Si", "Si", "Si", "Si", "Si", "C", "C", "C", "C", "C", "C", "C", "C", "Si", "Si", "Si", "Si", "Si", "Si", "Si", "Si", "C", "C", "C", "C", "C", "C", "C", "C", "Si", "Si", "Si", "Si", "Si", "Si", "Si", "Si", "C", "C", "C", "C", "C", "C", "C", "C", "Gd", "Gd", "Gd", "Gd", "Gd", "Gd", "B", "B", "B", "B", "B", "B", "B", "B", "B", "B", "Gd", "Gd", "Gd", "Gd", "Gd", "B", "B", "B", "B", "B", "B", "B", "B", "B", "B", "Gd", "Gd", "Gd", "Gd", "Gd", "B", "B", "B", "B", "B", "B", "B", "B", "B", "B", "Gd", "Gd", "Gd", "Gd", "Gd"], "cartesian_positions_angstrom": [[1.186, 5.37, -13.095], [-0.357, 1.676, -12.965], [-0.298, 10.181, -12.94], [-1.872, 6.496, -12.989], [-3.356, 11.222, -12.699], [2.692, 4.885, -12.336], [-3.41, 7.023, -12.178], [-0.205, 5.836, -12.167], [-1.782, 10.674, -11.879], [1.293, 1.014, -11.737], [2.576, 4.323, -10.91], [-1.284, 5.533, -11.058], [-1.18, 8.062, -10.826], [-4.022, 9.412, -10.671], [-2.692, 12.708, -10.452], [-3.493, 6.712, -10.522], [0.162, 3.144, -10.763], [1.27, 0.953, -10.11], [1.499, 6.434, -10.2], [-1.397, 10.56, -10.104], [-2.232, 5.98, -9.965], [2.67, 4.225, -9.55], [-0.094, 9.879, -9.692], [1.365, 0.955, -8.174], [-1.617, 11.497, -7.998], [-1.727, 6.209, -8.168], [2.876, 3.771, -7.813], [-0.066, 9.071, -8.046], [-0.13, 7.205, -8.491], [2.952, 1.86, -7.475], [-4.678, 9.808, -7.457], [-0.095, 1.83, -7.28], [-1.728, 4.532, -7.23], [-3.052, 8.886, -7.949], [-3.104, 7.118, -7.272], [-1.584, 9.787, -7.211], [1.319, 4.585, -7.124], [-0.18, 3.641, -7.881], [1.092, 6.482, -7.268], [-3.105, 12.436, -5.448], [-0.013, 1.784, -5.386], [-1.544, 9.768, -5.358], [-4.629, 9.781, -5.448], [0.07, 7.081, -5.252], [-3.064, 7.113, -5.388], [1.505, 4.44, -5.274], [-1.536, 4.472, -5.328], [-1.551, 11.561, -4.777], [1.53, 0.891, -4.777], [0.013, 8.889, -4.729], [-3.093, 8.888, -4.749], [1.596, 6.198, -4.629], [-1.527, 6.235, -4.718], [3.068, 3.539, -4.753], [-0.021, 3.547, -4.703], [-1.538, 11.543, -2.832], [1.538, 0.888, -2.832], [0.0, 8.879, -2.832], [-3.076, 8.879, -2.832], [1.538, 6.215, -2.832], [-1.538, 6.215, -2.832], [3.076, 3.552, -2.832], [0.0, 3.552, -2.832], [0.0, 10.655, -2.209], [-3.076, 10.655, -2.209], [-3.076, 5.327, -2.209], [-1.538, 7.991, -2.209], [-1.538, 2.664, -2.209], [0.0, 5.327, -2.209], [0.0, 0.0, -2.209], [1.538, 2.664, -2.209], [0.0, 10.655, -0.315], [-3.076, 10.655, -0.315], [-3.076, 5.327, -0.315], [-1.538, 7.991, -0.315], [-1.538, 2.664, -0.315], [0.0, 5.327, -0.315], [0.0, 0.0, -0.315], [1.538, 2.664, -0.315], [-1.538, 11.543, 0.315], [1.538, 0.888, 0.315], [0.0, 8.879, 0.315], [-3.076, 8.879, 0.315], [1.538, 6.215, 0.315], [-1.538, 6.215, 0.315], [3.076, 3.552, 0.315], [0.0, 3.552, 0.315], [-1.538, 11.543, 2.203], [1.538, 0.888, 2.203], [0.0, 8.879, 2.203], [-3.076, 8.879, 2.203], [1.538, 6.215, 2.203], [-1.538, 6.215, 2.203], [3.076, 3.552, 2.203], [0.0, 3.552, 2.203], [-3.076, 12.431, 2.826], [0.0, 1.776, 2.826], [-1.538, 9.767, 2.826], [-4.614, 9.767, 2.826], [0.0, 7.103, 2.826], [-3.076, 7.103, 2.826], [1.538, 4.44, 2.826], [-1.538, 4.44, 2.826], [-3.066, 12.429, 4.72], [0.01, 1.777, 4.718], [-1.528, 9.765, 4.725], [-4.604, 9.765, 4.724], [0.007, 7.106, 4.724], [-3.068, 7.103, 4.725], [1.547, 4.444, 4.717], [-1.53, 4.444, 4.72], [-1.527, 11.541, 5.352], [1.549, 0.886, 5.348], [0.011, 8.88, 5.36], [-3.065, 8.878, 5.355], [1.547, 6.221, 5.344], [-1.53, 6.219, 5.353], [3.087, 3.551, 5.338], [0.011, 3.554, 5.337], [3.09, 3.556, 7.223], [0.014, 3.559, 7.221], [-4.596, 11.544, 7.238], [-1.516, 11.542, 7.243], [1.553, 6.223, 7.235], [-1.52, 6.218, 7.25], [-3.049, 8.877, 7.249], [0.025, 8.878, 7.259], [3.095, 5.329, 7.824], [0.019, 5.33, 7.843], [1.555, 2.668, 7.834], [-1.522, 13.318, 7.849], [-3.05, 5.331, 7.875], [-3.055, 10.651, 7.86], [-4.59, 7.998, 7.867], [-1.514, 7.997, 7.878], [3.064, 5.34, 9.712], [1.508, 2.71, 9.723], [0.017, 5.301, 9.744], [4.591, 2.709, 9.741], [-3.06, 10.671, 9.755], [-4.563, 7.981, 9.766], [-1.47, 7.96, 9.79], [1.588, 7.947, 9.798], [-0.006, 3.554, 10.385], [1.566, 6.184, 10.398], [3.076, 3.583, 10.388], [1.55, 0.912, 10.374], [0.056, 8.886, 10.433], [-1.48, 6.206, 10.437], [-1.529, 11.544, 10.418], [-3.041, 8.867, 10.453], [-4.864, 9.964, 12.208], [-1.574, 9.718, 12.264], [2.534, 2.233, 12.339], [-2.936, 6.717, 12.404], [-0.898, 2.621, 12.501], [0.336, 5.971, 12.549], [-1.833, 4.71, 13.966], [1.261, 3.721, 13.995], [-0.286, 8.347, 14.032], [-1.79, 13.308, 14.038], [-3.328, 9.453, 14.099], [-0.276, 4.197, 14.748], [1.238, 7.862, 14.719], [2.828, 3.176, 14.835], [-1.812, 8.92, 14.839], [-4.851, 10.046, 14.862], [-2.544, 11.392, 15.581], [0.552, 1.819, 15.633], [-4.154, 7.591, 15.643], [2.043, 5.535, 15.66], [-1.086, 6.541, 15.675], [-1.808, 8.967, 16.704], [1.261, 7.892, 16.719], [2.824, 3.126, 16.691], [-4.867, 10.045, 16.682], [-0.276, 4.179, 16.692], [-3.346, 9.507, 17.606], [-0.268, 8.438, 17.611], [1.286, 3.642, 17.6], [-1.788, 13.241, 17.604], [-1.814, 4.701, 17.576], [-1.032, 10.849, 18.542], [-2.571, 7.121, 18.546], [-1.022, 2.304, 18.548], [-4.105, 11.902, 18.559], [0.494, 6.037, 18.528], [-3.333, 9.52, 19.523], [-0.262, 8.448, 19.517], [1.271, 3.64, 19.498], [-1.789, 13.23, 19.537], [-1.811, 4.706, 19.475], [-4.868, 10.05, 20.468], [-1.808, 9.003, 20.434], [-0.277, 4.169, 20.366], [2.834, 3.09, 20.44], [1.293, 7.912, 20.408], [-2.562, 11.367, 21.5], [-4.072, 7.697, 21.434], [2.01, 5.524, 21.416], [0.466, 1.687, 21.491], [-1.017, 6.584, 21.433]]}}], "notes_on_the_results": {"notes": ["the search could add or remove atoms at the chemical potentials given, as if from a reservoir, and the interface energy includes what that gained; had the two crystals been their only source, with pure elements left over, the same cells would give 2.10 J/m², or less if those elements reacted in turn"]}, "run_times": ["structure search with the learned potential PET-MAD, 6 runs (173 to 241 atoms): 608 to 1,288 s each on 16 vCPUs (AMD EPYC, Intel Xeon).", "r²SCAN relaxation in our DFT code, 2 runs (202 to 232 atoms): 347 to 754 s each on 16 vCPUs (AMD EPYC, Intel Xeon).", "r²SCAN single point in our DFT code, 2 runs (202 to 232 atoms): 545 to 723 s each on 16 vCPUs (AMD EPYC)."]}